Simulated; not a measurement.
{"formula": "PtAsP", "space_group": "P2_13", "property": "Pockels effect", "method": {"name": "r²SCAN perturbation theory for χ⁽²⁾, the Raman tensors, the Born charges and the vibrations at Γ, in a clamped cell at 0 K and at low optical frequency", "program": "The DFT code, with our own scripts for combining those by Veithen, Gonze and Ghosez's formula", "known_error": "In our tests on three crystals whose gaps in r²SCAN are under 1.5 eV, CdSe's r was 0.9 times the measured one, GaAs's 1.4 times, and CuCl's had the wrong sign."}, "notes": ["r is in Voigt's notation, with x, y and z along a, b and c. Symmetry gives the entries that aren't listed, and all change sign in the inverted crystal.", "Each largest value is over all polarisations of the light and directions of the field. The field's sense, which isn't given, is the one that makes r positive, and its parts' signs follow that.", "A field E changes the refractive index n by −n³rE/2.", "A direction in square brackets is a lattice vector's.", "The values leave out spin–orbit coupling."], "values": {"largest_r_pm_per_V": 0.3, "largest_n3r_pm_per_V": 26.1, "largest_n3r_over_the_permittivity_along_the_field_pm_per_V": 1.13, "of_the_largest_r": {"light_polarised": "along [111]", "field": "along [111]", "electrons_part_pm_per_V": 0.29, "ions_part_pm_per_V": 0.01, "clamped_permittivity_along_the_field": 23.0, "vibrations_that_give_most": [{"frequency_cm-1": 251, "part_pm_per_V": 0.04, "kinetic_energy": "80% on As and 19% on Pt"}, {"frequency_cm-1": 416, "part_pm_per_V": -0.03, "kinetic_energy": "84% on P and 16% on As"}, {"frequency_cm-1": 355, "part_pm_per_V": -0.03, "kinetic_energy": "92% on P"}]}, "r_pm_per_V": {"r41": 0.26}, "electrons_parts_pm_per_V": {"r41": 0.25}, "ions_parts_pm_per_V": {"r41": 0.01}, "refractive_index": 4.448}, "structure": {"cell": {"a": 5.866}, "sites": [["Pt", "4a", 0.2591, 0.2591, 0.2591], ["As", "4a", 0.636, 0.636, 0.636], ["P", "4a", 0.8628, 0.8628, 0.8628]], "relaxed_in": "r²SCAN", "starting_structure": "a calculated one from the Materials Project"}, "ground_state": {"method": "r²SCAN", "program": "dft", "energy_above_hull_meV_per_atom": 17, "magnetic_order": "none"}, "notes_on_the_results": {"notes": ["The electrons' response keeps r²SCAN's own gap, which is about 1.2 eV on its k-mesh, though a mesh can miss the band edges. The cell is clamped, as above its acoustic resonances, so the part that a piezoelectric strain adds is left out.", "The product n³r is largest for about the same light and field as r.", "The ratio of n³r to the clamped permittivity along the field is largest for about the same light and field as r.", "The remaining notes are on the crystal's structure and ground state.", "At its size, the gap in r²SCAN is typically 20 to 40% too narrow, by our tests, and can be under half the real one."]}, "run_times": {"this_property": ["r²SCAN DFPT Raman tensors and χ⁽²⁾ with their ground state (12 atoms, 4×4×4 k-mesh, 7×7×7 k-mesh for the density and further k-points of its own for the field's response): 5.1 min on 16 vCPUs (Intel Xeon).", "r²SCAN DFPT Γ-point phonons, permittivity and Born charges with their ground state (12 atoms, 108 k-points, further k-points of its own for the field's response): 2.8 min on 4 vCPUs (Intel Xeon 6975P-C).", "Together these used 93 vCPU-minutes."]}}